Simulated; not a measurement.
{"material": "Fm-3m Rh(111) on I4₁/amd Sn(110)", "family": "joints between two conductors", "design": {"substrate": "Sn", "film": "Rh", "fit": 1}, "method": "One abrupt interface between two stoichiometric slabs in vacuum, at 0 K, with the film strained to the substrate. Indices are on the axes of each space group's standard setting. Each crystal was relaxed beforehand in r²SCAN+rVV10 in VASP. The learned potential PET-MAD ranked its faces and endings, and with D3 chose the arrangement, and but for magnetic metals and some other magnets set the film's thinning and inner displacements and each slab's far face, which DFT holds as they are. r²SCAN+rVV10 in our DFT code (PAW, 480 eV, dipole correction) relaxed up to 6 Å on each side of the interface, and the same atoms of each slab alone, for up to three pairs of endings. The values are those of the pair with the highest work of separation less the cost of its two cuts, which is the potential's less what the bare slabs gain in DFT.", "check_against_measurements": {"summary": "The works were compared with published values for 30 pairs. The 6 pairs of solid elements, whose values rest on estimated surface energies, were 0.27 J/m² off (root mean square), but the 24 of a metal on a carbide, nitride or boride, mostly measured as liquid drops and then raised by 28% (the median by which the solid metals' calculated surface energies exceed their liquids' measured surface tensions), were 1.3 J/m² too high on average, and their differences hardly beat predicting none (1.15 against 1.26 J/m²). The work functions of 41 faces, nearly all of elements, were 0.31 eV off, and 0.11 eV too low on average. Works between other compounds, and the distance, are unchecked. About a fifth of the library was added after this comparison: most of its magnets, ordered alloys and semimetals, every crystal of over 24 atoms, and those with Pr, Nd or a noble gas.", "properties": {"work of separation": {"bar": "missed, with an error in a change of 1.18 J/m², against a bar of 0.45 and 1.44 for predicting no change", "least_change_taken_as_resolved": "1.45 J/m²"}, "contact potential": {"bar": "missed, with an error in a change of 0.41 eV, against a bar of 0.30 and 0.82 for predicting no change", "least_change_taken_as_resolved": "0.45 eV"}}}, "warnings": ["Nothing tests how far the two crystals would react in time, or whether this interface could be grown. Other faces, endings or oxygen contents can give very different values."], "substrate": {"formula": "Sn", "space_group": "I4_1/amd", "lattice_lengths_A": [5.836, 5.836, 3.185], "face": "(110)", "cells_in_the_ending": 1, "outer_planes_before_relaxing": "Sn, Sn at 2.1 Å", "bare_work_function_eV": 4.54}, "film": {"formula": "Rh", "space_group": "Fm-3m", "lattice_lengths_A": [3.795, 3.795, 3.795], "face": "(111)", "cells_in_the_ending": 1, "outer_planes_before_relaxing": "Rh, Rh at 2.2 Å", "note": "The lattice lengths are the unstrained crystal's, and the bare levels the strained film's.", "bare_work_function_eV": 5.14}, "fit": "12 cells of Rh(111) on 6 of Sn(110), with [01-1] along [1-10], in 78.9 Å² and 108 atoms; the film is strained by +2.8% and +2.5% in the plane and −1.3% along its normal", "values": {"work_of_separation_J_per_m2": 3.26, "shortest_distance_across_A": 2.55, "contact_potential_eV": 0.6}, "standard_errors": {}, "definitions": {"work_of_separation_J_per_m2": "The energy to part the interface into two relaxed slabs, with the film still strained.", "shortest_distance_across_A": "The shortest distance between an atom of the substrate and one of the film.", "contact_potential_eV": "The film's work function less the substrate's, on the bare faces that join."}, "search": ["the learned potential PET-MAD, with D3's dispersion, relaxed 32 placings, and has a work of separation of 3.04 J/m² for this one", "Sn ends, before relaxing and in one cell of its face, in Sn, Sn at 2.1 Å"], "other_endings": [], "bonding": "shortest distance across 2.55 Å (Rh–Sn, the film's atom first); contacts within 1.17 times their covalent radii and 0.7 Å of both atoms' shortest: Rh–Sn 22.8 per nm² at 2.55–2.84 Å", "structure": {"cell_A": [[0.0, 8.254, 0.0], [-9.556, 0.0, 0.0], [0.0, 0.0, 38.4]], "symbols": "Sn Sn Sn Sn Sn Sn Sn Sn Sn Sn Sn Sn Sn Sn Sn Sn Sn Sn Sn Sn Sn Sn Sn Sn Sn Sn Sn Sn Sn Sn Sn Sn Sn Sn Sn Sn Rh Rh Rh Rh Rh Rh Rh Rh Rh Rh Rh Rh Rh Rh Rh Rh Rh Rh Rh Rh Rh Rh Rh Rh Rh Rh Rh Rh Rh Rh Rh Rh Rh Rh Rh Rh Rh Rh Rh Rh Rh Rh Rh Rh Rh Rh Rh Rh Rh Rh Rh Rh Rh Rh Rh Rh Rh Rh Rh Rh Rh Rh Rh Rh Rh Rh Rh Rh Rh Rh Rh Rh", "substrate_atoms": 36, "positions_from_the_learned_potential_A": [[-6.37, 4.13, 7.62], [-7.16, 6.2, 9.61], [-7.95, 4.13, 11.74], [-5.5, 6.17, 13.81], [-6.38, 4.28, 16.06], [-7.14, 7.02, 17.98], [-4.77, 0.01, 7.62], [-5.56, 2.07, 9.61], [-6.36, 0.0, 11.74], [-3.97, 2.01, 13.8], [-4.68, 8.14, 15.87], [-5.67, 1.83, 17.92], [-3.18, 4.13, 7.62], [-3.97, 6.2, 9.61], [-4.77, 4.13, 11.74], [-2.35, 6.16, 13.82], [-3.19, 3.98, 15.88], [-3.81, 5.94, 17.99], [-1.59, 0.01, 7.62], [-2.38, 2.07, 9.61], [-3.18, 0.0, 11.74], [-0.83, 2.0, 13.79], [-1.59, 8.17, 15.96], [-2.48, 1.86, 18.01], [-9.55, 4.13, 7.62], [-0.79, 6.2, 9.61], [-1.58, 4.13, 11.74], [-8.57, 6.32, 13.78], [-0.11, 4.27, 15.59], [-0.54, 6.04, 17.97], [-7.96, 0.01, 7.62], [-8.75, 2.07, 9.61], [-9.55, 0.0, 11.74], [-7.01, 2.23, 13.84], [-8.18, 0.31, 15.74], [-8.63, 2.88, 17.97], [-5.86, 1.7, 30.78], [-7.45, 1.7, 28.69], [-6.65, 3.08, 26.55], [-5.87, 1.71, 24.39], [-7.44, 1.7, 22.23], [-6.69, 3.1, 20.04], [-1.08, 1.7, 30.78], [-2.67, 1.7, 28.69], [-1.87, 3.08, 26.55], [-1.06, 1.71, 24.38], [-2.62, 1.7, 22.23], [-1.8, 3.15, 20.13], [-3.47, 0.32, 30.78], [-5.06, 0.32, 28.69], [-4.26, 1.7, 26.55], [-3.47, 0.34, 24.37], [-5.08, 0.36, 22.25], [-4.21, 1.71, 20.08], [-5.86, 7.2, 30.78], [-7.45, 7.2, 28.69], [-6.65, 0.33, 26.55], [-5.85, 7.2, 24.37], [-7.43, 7.18, 22.23], [-6.63, 0.37, 20.04], [-8.24, 0.32, 30.78], [-0.28, 0.32, 28.69], [-9.04, 1.7, 26.55], [-8.24, 0.32, 24.36], [-0.29, 0.28, 22.26], [-9.07, 1.63, 20.16], [-1.08, 7.2, 30.78], [-2.67, 7.2, 28.69], [-1.87, 0.33, 26.55], [-1.09, 7.19, 24.39], [-2.68, 7.21, 22.25], [-1.84, 0.29, 20.09], [-3.47, 5.82, 30.78], [-5.06, 5.82, 28.69], [-4.26, 7.21, 26.55], [-3.46, 5.83, 24.38], [-5.03, 5.83, 22.24], [-4.29, 7.27, 20.15], [-5.86, 4.45, 30.78], [-7.45, 4.45, 28.69], [-6.65, 5.83, 26.55], [-5.85, 4.46, 24.37], [-7.47, 4.45, 22.24], [-6.58, 5.74, 20.13], [-8.24, 5.82, 30.78], [-0.28, 5.82, 28.69], [-9.04, 7.21, 26.55], [-8.25, 5.84, 24.38], [-0.28, 5.84, 22.23], [-9.01, 7.24, 20.05], [-1.08, 4.45, 30.78], [-2.67, 4.45, 28.69], [-1.87, 5.83, 26.55], [-1.08, 4.46, 24.36], [-2.69, 4.44, 22.25], [-1.97, 5.83, 20.08], [-3.47, 3.07, 30.78], [-5.06, 3.07, 28.69], [-4.26, 4.45, 26.55], [-3.47, 3.06, 24.37], [-5.08, 3.05, 22.25], [-4.27, 4.41, 20.11], [-8.24, 3.07, 30.78], [-0.28, 3.07, 28.69], [-9.04, 4.45, 26.55], [-8.24, 3.08, 24.38], [-0.25, 3.09, 22.24], [-9.03, 4.49, 20.04]], "relaxed_positions_A": [[-6.37, 4.13, 7.62], [-7.16, 6.2, 9.61], [-7.95, 4.13, 11.74], [-5.5, 6.18, 13.77], [-6.37, 4.24, 15.94], [-7.15, 7.03, 17.98], [-4.77, 0.01, 7.62], [-5.56, 2.07, 9.61], [-6.36, 0.0, 11.74], [-3.97, 2.01, 13.77], [-4.67, 8.13, 15.85], [-5.66, 1.81, 17.94], [-3.18, 4.13, 7.62], [-3.97, 6.2, 9.61], [-4.77, 4.13, 11.74], [-2.33, 6.17, 13.79], [-3.2, 3.98, 15.86], [-3.78, 5.92, 18.01], [-1.59, 0.01, 7.62], [-2.38, 2.07, 9.61], [-3.18, 0.0, 11.74], [-0.84, 2.02, 13.76], [-1.6, 8.18, 15.93], [-2.46, 1.87, 18.01], [-9.55, 4.13, 7.62], [-0.79, 6.2, 9.61], [-1.58, 4.13, 11.74], [-8.58, 6.31, 13.75], [-0.08, 4.28, 15.6], [-0.54, 6.07, 17.96], [-7.96, 0.01, 7.62], [-8.75, 2.07, 9.61], [-9.55, 0.0, 11.74], [-7.02, 2.19, 13.78], [-8.18, 0.3, 15.7], [-8.59, 2.9, 17.99], [-5.87, 1.71, 30.81], [-7.46, 1.71, 28.71], [-6.66, 3.09, 26.58], [-5.88, 1.71, 24.42], [-7.45, 1.71, 22.25], [-6.67, 3.11, 20.06], [-1.09, 1.71, 30.81], [-2.68, 1.71, 28.71], [-1.88, 3.09, 26.58], [-1.08, 1.71, 24.41], [-2.65, 1.72, 22.27], [-1.83, 3.14, 20.15], [-3.48, 0.33, 30.81], [-5.07, 0.33, 28.71], [-4.27, 1.71, 26.58], [-3.48, 0.34, 24.41], [-5.08, 0.36, 22.27], [-4.22, 1.72, 20.09], [-5.87, 7.21, 30.81], [-7.46, 7.21, 28.71], [-6.66, 0.34, 26.58], [-5.87, 7.21, 24.4], [-7.45, 7.2, 22.25], [-6.62, 0.36, 20.06], [-8.26, 0.33, 30.81], [-0.29, 0.33, 28.71], [-9.05, 1.71, 26.58], [-8.26, 0.33, 24.4], [-0.29, 0.3, 22.27], [-9.07, 1.66, 20.17], [-1.09, 7.21, 30.81], [-2.68, 7.21, 28.71], [-1.88, 0.34, 26.58], [-1.1, 7.21, 24.42], [-2.68, 7.22, 22.27], [-1.84, 0.32, 20.11], [-3.48, 5.83, 30.81], [-5.07, 5.83, 28.71], [-4.27, 7.21, 26.58], [-3.48, 5.84, 24.42], [-5.05, 5.85, 22.27], [-4.27, 7.26, 20.16], [-5.87, 4.46, 30.81], [-7.46, 4.46, 28.71], [-6.66, 5.84, 26.58], [-5.87, 4.46, 24.4], [-7.47, 4.46, 22.26], [-6.6, 5.77, 20.14], [-8.26, 5.83, 30.81], [-0.29, 5.83, 28.71], [-9.05, 7.21, 26.58], [-8.26, 5.84, 24.41], [-0.28, 5.84, 22.26], [-9.02, 7.25, 20.07], [-1.09, 4.46, 30.81], [-2.68, 4.46, 28.71], [-1.88, 5.84, 26.58], [-1.1, 4.46, 24.4], [-2.69, 4.46, 22.27], [-1.94, 5.84, 20.11], [-3.48, 3.08, 30.81], [-5.07, 3.08, 28.71], [-4.27, 4.46, 26.58], [-3.49, 3.08, 24.4], [-5.08, 3.07, 22.26], [-4.26, 4.45, 20.14], [-8.26, 3.08, 30.81], [-0.29, 3.08, 28.71], [-9.05, 4.46, 26.58], [-8.25, 3.09, 24.41], [-0.27, 3.09, 22.27], [-9.03, 4.49, 20.07]], "largest_force_eV_per_A": 0.014}, "run_times": ["structure search with the learned potential PET-MAD and D3 (108 atoms): 125 s on 16 vCPUs (AMD EPYC).", "r²SCAN+rVV10 relaxation of a slab in our DFT code, 3 runs (36 to 108 atoms): 31 to 262 s each on 16 vCPUs (AMD EPYC, Intel Xeon).", "r²SCAN+rVV10 single point of a slab in our DFT code, 3 runs (36 to 108 atoms): 48 to 372 s each on 16 vCPUs (Intel Xeon)."]}